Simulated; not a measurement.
{"material": "Rh(001) on ZrO₂(100) (polar orthorhombic hafnia structure)", "family": "metal films on oxides and halides", "design": {"metal": "Rh(001)", "substrate": "o-ZrO2(100)"}, "interface": "Rh(001) on ZrO₂(100) (polar orthorhombic hafnia structure)", "metal_structure": "fcc", "model": "A clean film on a clean face, at 0 K. It is strained to a common cell with at least six of its atoms to a layer, and never to a smaller one or a multiple of that, even where the two lattices match, so it usually meets the face at many different sites. The work of adhesion is the work to part them, or twice the metal's surface energy if that is less. The contact angle follows from it by the Young–Dupré equation.", "method": "r²SCAN+rVV10 with PAW at 450 eV, in the DFT code. The learned potential PET-MAD searched for the face's reconstruction and the film's placing, and DFT relaxed the lowest that it found, with the ceramic's lower half held and the film's outer layers rigid. There is no dipole correction. Each material's crystal and surface energy, and an insulator's band edges, were calculated once beforehand, and aren't among this design's timed runs.", "check_against_measurements": {"summary": "The work of adhesion was compared with published wetting, mostly read at second hand (Harding 1970, Ogino 1973, Li 1992, Gladkikh 2015, and others). Nearly all is of liquid drops, whose works were divided by 0.78, the median ratio of the liquids' measured tensions to the calculated surface energies. On 46 pairs, changes were 0.73 J/m² off, against 0.84 for predicting none, but changes of substrate alone were no better than predicting none, and Fe, Co and Ni on silica came out about 1 J/m² too low. So the least change is supported only for a change of metal. A single contact angle, fitted to all pairs, does better, at 0.60. Pairs that reacted in the laboratory were left out, though some are allowed here, such as Ti on MgO. The angle was not scored, and the height and the barrier are unchecked. Three pairs that were found later, on Y₂O₃ and BaTiO₃, were missed by 0.4 to 0.6 J/m², and leave those figures nearly as they are. Only 16 of the listed crystals were compared, so the rest are unchecked, as are films of Sb, Bi and compounds.", "properties": {"work of adhesion": {"bar": "missed, with an error in a change of 0.73 J/m² where at most 0.45 was allowed, and 73% of signs right where 80% were needed", "least_change_taken_as_resolved": "0.8 J/m²"}}, "failed": {"a work of adhesion's change between two substrates": "an error in a change of 0.68 J/m², against a bar of 0.45 and 0.60 for predicting no change"}}, "known_limit": "The work to part is the strained film's, while the metal's surface energy is the unstrained one. The contact angle, the cap on the work of adhesion and any interface energy therefore mix the two, and may be biased where the strain changes the film's area by over 5%, as it does in this cell. The size of that bias wasn't calculated.", "work_of_adhesion_J_per_m2": 1.91, "work_to_part_J_per_m2": 1.91, "work_to_part_before_sides_relax_J_per_m2": 2.3, "work_to_part_by_PET_MAD_J_per_m2": 1.22, "contact_angle_degrees": 112, "metal_surface_energy_J_per_m2": 3.08, "ceramic_surface_energy_mean_of_both_faces_J_per_m2": 1.82, "first_layer_above_highest_ceramic_atom_angstrom": 1.54, "first_layer_to_nearest_ceramic_atom": {"Rh–O": {"least_angstrom": 1.93, "mean_angstrom": 2.25}, "Rh–Zr": {"least_angstrom": 2.69, "mean_angstrom": 3.02}}, "in_the_top_angstrom_of_a_cell_of_the_bare_face": "2 O and 1 Zr", "area_angstrom2": 102.9, "film_principal_strains": [0.0529, 0.0481], "angle_as_laid_between_film_shortest_in_plane_bond_and_face_shortest_repeat_degrees": 33.6, "k_mesh": [3, 3, 1], "electron_barrier_with_HSE06_edges_eV": 2.02, "ceramic_HSE06_gap_on_its_mesh_eV": 5.52, "barrier_range_over_the_middle_atoms_eV": 0.3, "barrier_definition": "The bulk's HSE06 conduction edge, lined up on the electrostatic potential at the slab's middle atoms, less the slab's r²SCAN+rVV10 Fermi level. The range is the span of those atoms' line-ups. That span is between single sites of a thin, relaxed slab, and isn't the mean's error. In 173 test designs the innermost atoms alone moved the mean by at most about 0.25 eV.", "bulk_HSE06_and_r2SCAN_edges_seconds_on_16_CPUs": 137, "crystals": ["ZrO₂ is indexed in Pca21, with a = 5.271 Å, b = 5.061 Å, c = 5.084 Å, as DFT relaxed it. It started from the Materials Project's entry mp-556605, which PET-MAD relaxed first."], "structure_relaxed_by_PET_MAD": {"cell_angstrom": [[10.123, 0.0, 0.0], [0.0, 10.169, 0.0], [0.0, 0.0, 28.159]], "elements": ["O", "O", "O", "O", "O", "O", "O", "O", "Zr", "Zr", "Zr", "Zr", "Zr", "Zr", "Zr", "Zr", "O", "O", "O", "O", "O", "O", "O", "O", "O", "O", "O", "O", "O", "O", "O", "O", "Zr", "Zr", "Zr", "Zr", "Zr", "Zr", "Zr", "Zr", "O", "O", "O", "O", "O", "O", "O", "O", "O", "O", "O", "O", "O", "O", "O", "O", "Zr", "Zr", "Zr", "Zr", "Zr", "Zr", "Zr", "Zr", "O", "O", "O", "O", "O", "O", "O", "O", "O", "O", "O", "O", "O", "O", "O", "O", "Zr", "Zr", "Zr", "Zr", "Zr", "Zr", "Zr", "Zr", "O", "O", "O", "O", "O", "O", "O", "O", "Rh", "Rh", "Rh", "Rh", "Rh", "Rh", "Rh", "Rh", "Rh", "Rh", "Rh", "Rh", "Rh", "Rh", "Rh", "Rh", "Rh", "Rh", "Rh", "Rh", "Rh", "Rh", "Rh", "Rh", "Rh", "Rh", "Rh", "Rh", "Rh", "Rh", "Rh", "Rh", "Rh", "Rh", "Rh", "Rh", "Rh", "Rh", "Rh", "Rh", "Rh", "Rh", "Rh", "Rh", "Rh", "Rh", "Rh", "Rh", "Rh", "Rh", "Rh", "Rh"], "positions_angstrom": [[5.091, 1.287, 5.5], [5.091, 6.371, 5.5], [0.03, 1.287, 5.5], [0.03, 6.371, 5.5], [2.5, 4.002, 5.714], [2.5, 9.087, 5.714], [7.562, 4.002, 5.714], [7.562, 9.087, 5.714], [1.214, 2.564, 6.45], [1.214, 7.648, 6.45], [6.276, 2.564, 6.45], [6.276, 7.648, 6.45], [3.838, 5.182, 6.616], [3.838, 0.098, 6.616], [8.9, 5.182, 6.616], [8.9, 0.098, 6.616], [2.753, 1.661, 7.29], [2.753, 6.746, 7.29], [7.814, 1.661, 7.29], [7.814, 6.746, 7.29], [0.113, 3.856, 7.591], [0.113, 8.94, 7.591], [5.174, 3.856, 7.591], [5.174, 8.94, 7.591], [0.116, 1.322, 8.09], [0.116, 6.406, 8.09], [5.177, 1.322, 8.09], [5.177, 6.406, 8.09], [2.794, 4.3, 8.458], [2.794, 9.384, 8.458], [7.855, 4.3, 8.458], [7.855, 9.384, 8.458], [3.843, 2.582, 9.055], [3.843, 7.666, 9.055], [8.905, 2.582, 9.055], [8.905, 7.666, 9.055], [1.164, 5.119, 9.337], [1.164, 0.035, 9.337], [6.225, 5.119, 9.337], [6.225, 0.035, 9.337], [2.177, 1.831, 9.902], [2.177, 6.916, 9.902], [7.238, 1.831, 9.902], [7.238, 6.916, 9.902], [4.868, 3.814, 10.425], [4.868, 8.898, 10.425], [9.93, 3.814, 10.425], [9.93, 8.898, 10.425], [4.868, 1.271, 10.615], [4.868, 6.356, 10.615], [9.93, 1.271, 10.615], [9.93, 6.356, 10.615], [2.197, 4.347, 11.175], [2.197, 9.433, 11.139], [7.254, 4.33, 11.133], [7.241, 9.425, 11.111], [1.172, 2.546, 11.67], [1.175, 7.637, 11.662], [6.217, 2.562, 11.682], [6.232, 7.646, 11.676], [3.878, 5.112, 11.989], [3.872, 0.011, 11.974], [8.928, 5.087, 11.961], [8.903, 0.03, 11.951], [2.783, 1.753, 12.64], [2.818, 6.848, 12.617], [7.818, 1.73, 12.632], [7.859, 6.802, 12.555], [0.168, 3.84, 13.009], [0.128, 8.938, 12.926], [5.171, 3.826, 13.001], [5.176, 8.893, 12.998], [0.11, 1.304, 13.344], [0.126, 6.38, 13.347], [5.168, 1.276, 13.396], [5.21, 6.363, 13.456], [2.898, 4.334, 13.896], [2.851, 9.369, 13.786], [7.852, 4.226, 13.758], [7.776, 9.251, 13.679], [3.816, 2.582, 14.428], [3.864, 7.668, 14.399], [8.944, 2.64, 14.366], [8.879, 7.677, 14.272], [1.229, 5.156, 14.586], [1.225, 0.034, 14.508], [6.254, 5.02, 14.674], [6.277, 0.047, 14.575], [2.168, 1.701, 15.276], [2.194, 6.875, 15.225], [7.767, 1.264, 15.278], [7.599, 6.516, 15.293], [5.468, 3.296, 15.478], [4.992, 8.988, 15.606], [-0.03, 3.896, 15.614], [-0.03, 8.897, 15.372], [10.817, 15.356, 17.242], [12.377, 17.632, 17.187], [9.996, 9.078, 17.316], [11.604, 11.401, 17.159], [13.137, 13.78, 17.283], [14.711, 16.148, 17.224], [16.253, 18.456, 17.215], [13.884, 9.86, 17.163], [15.359, 12.193, 17.112], [16.991, 14.587, 17.312], [8.416, 16.889, 17.187], [17.764, 10.707, 17.18], [9.23, 12.956, 17.233], [8.798, 14.972, 18.993], [10.359, 17.255, 18.964], [8.011, 8.733, 18.954], [9.688, 11.066, 18.97], [11.202, 13.368, 19.004], [12.723, 15.722, 18.99], [14.265, 18.08, 18.993], [12.008, 9.45, 18.949], [13.556, 11.774, 18.966], [15.041, 14.179, 19.002], [16.585, 16.57, 18.99], [15.862, 10.331, 18.944], [17.447, 12.606, 18.993], [10.788, 15.343, 20.765], [12.346, 17.69, 20.765], [10.01, 9.086, 20.765], [11.567, 11.432, 20.765], [13.124, 13.779, 20.765], [14.682, 16.125, 20.765], [16.239, 18.472, 20.765], [13.903, 9.868, 20.765], [15.46, 12.214, 20.765], [17.018, 14.561, 20.765], [8.452, 16.908, 20.765], [17.796, 10.65, 20.765], [9.231, 12.997, 20.765], [8.842, 14.952, 22.659], [10.399, 17.299, 22.659], [8.063, 8.694, 22.659], [9.62, 11.041, 22.659], [11.178, 13.388, 22.659], [12.735, 15.734, 22.659], [14.292, 18.081, 22.659], [11.956, 9.477, 22.659], [13.514, 11.823, 22.659], [15.071, 14.17, 22.659], [16.628, 16.516, 22.659], [15.85, 10.259, 22.659], [17.407, 12.606, 22.659]]}, "structure_relaxed_by_DFT": {"cell_angstrom": [[10.123, 0.0, 0.0], [0.0, 10.169, 0.0], [0.0, 0.0, 28.159]], "elements": ["O", "O", "O", "O", "O", "O", "O", "O", "Zr", "Zr", "Zr", "Zr", "Zr", "Zr", "Zr", "Zr", "O", "O", "O", "O", "O", "O", "O", "O", "O", "O", "O", "O", "O", "O", "O", "O", "Zr", "Zr", "Zr", "Zr", "Zr", "Zr", "Zr", "Zr", "O", "O", "O", "O", "O", "O", "O", "O", "O", "O", "O", "O", "O", "O", "O", "O", "Zr", "Zr", "Zr", "Zr", "Zr", "Zr", "Zr", "Zr", "O", "O", "O", "O", "O", "O", "O", "O", "O", "O", "O", "O", "O", "O", "O", "O", "Zr", "Zr", "Zr", "Zr", "Zr", "Zr", "Zr", "Zr", "O", "O", "O", "O", "O", "O", "O", "O", "Rh", "Rh", "Rh", "Rh", "Rh", "Rh", "Rh", "Rh", "Rh", "Rh", "Rh", "Rh", "Rh", "Rh", "Rh", "Rh", "Rh", "Rh", "Rh", "Rh", "Rh", "Rh", "Rh", "Rh", "Rh", "Rh", "Rh", "Rh", "Rh", "Rh", "Rh", "Rh", "Rh", "Rh", "Rh", "Rh", "Rh", "Rh", "Rh", "Rh", "Rh", "Rh", "Rh", "Rh", "Rh", "Rh", "Rh", "Rh", "Rh", "Rh", "Rh", "Rh"], "positions_angstrom": [[5.091, 1.287, 5.5], [5.091, 6.371, 5.5], [0.03, 1.287, 5.5], [0.03, 6.371, 5.5], [2.5, 4.002, 5.714], [2.5, 9.087, 5.714], [7.562, 4.002, 5.714], [7.562, 9.087, 5.714], [1.214, 2.564, 6.45], [1.214, 7.648, 6.45], [6.276, 2.564, 6.45], [6.276, 7.648, 6.45], [3.838, 5.182, 6.616], [3.838, 0.098, 6.616], [8.9, 5.182, 6.616], [8.9, 0.098, 6.616], [2.753, 1.661, 7.29], [2.753, 6.746, 7.29], [7.814, 1.661, 7.29], [7.814, 6.746, 7.29], [0.113, 3.856, 7.591], [0.113, 8.94, 7.591], [5.174, 3.856, 7.591], [5.174, 8.94, 7.591], [0.116, 1.322, 8.09], [0.116, 6.406, 8.09], [5.177, 1.322, 8.09], [5.177, 6.406, 8.09], [2.794, 4.3, 8.458], [2.794, 9.384, 8.458], [7.855, 4.3, 8.458], [7.855, 9.384, 8.458], [3.843, 2.582, 9.055], [3.843, 7.666, 9.055], [8.905, 2.582, 9.055], [8.905, 7.666, 9.055], [1.164, 5.119, 9.337], [1.164, 0.035, 9.337], [6.225, 5.119, 9.337], [6.225, 0.035, 9.337], [2.177, 1.831, 9.902], [2.177, 6.916, 9.902], [7.238, 1.831, 9.902], [7.238, 6.916, 9.902], [4.868, 3.814, 10.425], [4.868, 8.898, 10.425], [9.93, 3.814, 10.425], [9.93, 8.898, 10.425], [4.868, 1.271, 10.615], [4.868, 6.356, 10.615], [9.93, 1.271, 10.615], [9.93, 6.356, 10.615], [2.197, 4.354, 11.152], [2.198, 9.448, 11.121], [7.25, 4.342, 11.108], [7.241, 9.437, 11.09], [1.166, 2.552, 11.689], [1.164, 7.646, 11.682], [6.212, 2.572, 11.696], [6.231, 7.653, 11.703], [3.868, 5.128, 11.996], [3.865, 0.022, 11.999], [8.917, 5.106, 11.979], [8.894, 0.039, 11.971], [2.773, 1.76, 12.649], [2.817, 6.869, 12.586], [7.819, 1.75, 12.607], [7.872, 6.832, 12.54], [0.189, 3.868, 12.996], [0.149, 8.966, 12.911], [5.19, 3.856, 12.989], [5.196, 8.921, 12.993], [0.099, 1.339, 13.328], [0.123, 6.394, 13.333], [5.171, 1.308, 13.39], [5.202, 6.393, 13.412], [2.94, 4.38, 13.883], [2.882, 9.391, 13.782], [7.879, 4.269, 13.73], [7.796, 9.264, 13.664], [3.882, 2.647, 14.458], [3.853, 7.666, 14.416], [8.938, 2.673, 14.373], [8.934, 7.722, 14.301], [1.238, 5.147, 14.563], [1.279, 0.123, 14.483], [6.268, 5.073, 14.634], [6.283, 0.052, 14.559], [2.179, 1.8, 15.243], [2.117, 6.937, 15.132], [7.748, 1.284, 15.234], [7.562, 6.586, 15.218], [5.601, 3.315, 15.471], [4.968, 9.018, 15.586], [-0.023, 3.899, 15.6], [-0.012, 9.022, 15.34], [10.796, 15.372, 17.187], [12.373, 17.619, 17.095], [9.977, 9.064, 17.262], [11.559, 11.351, 17.104], [13.122, 13.771, 17.195], [14.682, 16.133, 17.137], [16.262, 18.416, 17.111], [13.838, 9.853, 17.084], [15.341, 12.14, 17.055], [16.975, 14.575, 17.198], [8.416, 16.888, 17.092], [17.753, 10.64, 17.117], [9.188, 12.934, 17.166], [8.768, 14.951, 18.908], [10.332, 17.248, 18.891], [7.987, 8.715, 18.889], [9.67, 11.063, 18.903], [11.167, 13.347, 18.924], [12.705, 15.711, 18.906], [14.257, 18.064, 18.912], [11.999, 9.419, 18.881], [13.538, 11.769, 18.901], [15.021, 14.159, 18.922], [16.57, 16.539, 18.91], [15.847, 10.294, 18.881], [17.418, 12.586, 18.904], [10.769, 15.324, 20.699], [12.326, 17.671, 20.699], [9.99, 9.067, 20.699], [11.548, 11.413, 20.699], [13.105, 13.76, 20.699], [14.662, 16.107, 20.699], [16.22, 18.453, 20.699], [13.884, 9.849, 20.699], [15.441, 12.196, 20.699], [16.998, 14.542, 20.699], [8.433, 16.889, 20.699], [17.777, 10.631, 20.699], [9.212, 12.978, 20.699], [8.822, 14.933, 22.593], [10.38, 17.28, 22.593], [8.044, 8.676, 22.593], [9.601, 11.022, 22.593], [11.158, 13.369, 22.593], [12.716, 15.716, 22.593], [14.273, 18.062, 22.593], [11.937, 9.458, 22.593], [13.494, 11.804, 22.593], [15.052, 14.151, 22.593], [16.609, 16.498, 22.593], [15.83, 10.24, 22.593], [17.388, 12.587, 22.593]]}, "run_times": ["search of a film's placings with PET-MAD (148 atoms): 107 s on 16 vCPUs (AMD EPYC).", "r²SCAN+rVV10 relaxation of a slab, 5 runs (52 to 148 atoms): 40 to 373 s each on 16 vCPUs (AMD EPYC, Intel Xeon).", "r²SCAN+rVV10 levels of a slab (148 atoms): 127 s on 16 vCPUs (AMD EPYC)."]}